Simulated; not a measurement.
{"material": "amorphous SiO₂/largely crystalline HfO₂ with an oxide layer of Al", "family": "dipole layers between amorphous silica and largely crystalline hafnia", "design": {"dopant": "Al", "codopant": null, "share": 50}, "added_cations_1e14_per_cm2": {"Al": 7.26}, "method": "Learned potentials made this structure. NEP89 quenched the two films, and PET-MAD relaxed them, and then, with every mass set to 25 u, melted the middle of the stack at 5000 K, held it at 3200 K for 4.5 ps, cooled it to 1400 K in 9 ps and then to 100 K, and relaxed it. r²SCAN at 500 eV (PAW, Γ point, dipole correction) then relaxed it for up to 12 steps, towards 0.12 eV/Å. Atoms tagged 0 stayed where the potentials put them, and those tagged 2 moved as one body. The undoped stacks' and crystalline oxides' values were calculated beforehand in the DFT code, with the same PAW files. A threshold shift is the vacuum step of a blank, which is the same stack with a layer of HfO₂, less this stack's.", "check_against_measurements": "This method missed its check: for six elements, differences between mean shifts were 0.32 V off, where 0.25 was allowed and predicting no change gives 0.44. That supports a large change's direction, and not its size. The other quantities are unchecked. Measured with Al alone, in other stacks: +40 mV for each 10¹⁴/cm² (Suarez-Segovia et al., IEEE Electron Device Letters), and +0.12 V for 0.56 nm of its oxide (Zheng et al., IEEE Transactions on Electron Devices, 2022).", "limits": "There is no silicon channel, gate metal or fixed charge, and the layer was put at the interface by hand. The potentials have no explicit long-range electrostatics. PET-MAD's energies favour large dipoles more than r²SCAN's do, so it probably exaggerates differences between layers. The slab's free faces can set its gap. The melt's height is fixed by an assumed volume for each oxide, which the added thickness mostly repeats.", "note": "This is one small glass. Its step scatters from glass to glass by 0.6 to 1.2 V, depending on the layer, so only the mean of many is a prediction. A state's shares are as the DFT code divides it among the atoms, and another division would give other shares.", "zero_of_the_shifts": "The blank only adds HfO₂ to HfO₂, which should shift nothing, yet its vacuum step lies 0.26 ± 0.05 V from that of the stack with no layer, for an unknown cause. So the zero of these shifts is unsure by about that much, and those from the blank were mostly more negative than the measured ones.", "threshold_shift_of_all_cells_V": {"mean": 0.183, "standard_error": 0.08, "cells": 128, "mean_from_the_stack_with_no_layer": 0.448}, "r2SCAN": {"vacuum_step_hafnia_less_silica_eV": -1.749, "slab_gap_eV": 3.979, "highest_filled_state_shares": {"O": 0.94, "Si": 0.01, "Hf": 0.0, "Al": 0.05}, "lowest_empty_state_shares": {"O": 0.41, "Si": 0.0, "Hf": 0.59, "Al": 0.0}, "threshold_shift_V": 0.398, "largest_force_left_eV_per_angstrom": 0.069, "dopants": {"Al": {"effective_coordination_number": 3.8, "oxygen_bond_angstrom": 1.767, "share_of_its_oxygens_on_Si": 0.18, "share_of_its_oxygens_on_Hf": 0.68}}, "Si_O_Si_bridges": 46, "oxygens_on_one_Si": 4, "O_O_bonds": 0}, "structure_from_the_learned_potentials": {"cell_angstrom": [10.5, 10.5, 28.0], "elements": "O O O O Si O O Si O Si O Si O O O O O Si Si O O Si Si Si O Si O O O Si O O O Si Si O O O Si O Si O O Si O Si O O Si O O O O O Si O O O O O O Si O Si Si O O O Si O O Si O O Hf O O O O O Hf O Hf Hf O O O Hf Hf O Hf Hf O O Hf Hf O O O O O O O O O Hf O O Hf Hf O O O O O O O Hf O O O Hf Hf Hf O Hf Hf O O O Hf O O O Hf O O O Hf O Hf O Hf O O O Al Al O O O O O O Al Al O Al O Al O Al Al O", "tags": "11101010110011101010101001111111010100000111000000000001100111001111000111221212221211212222211111112212122121221211212111211122221221122111212211111111111111111111", "positions_angstrom": [[2.373, 6.467, 12.524], [7.665, 8.166, 9.588], [9.86, 2.398, 12.078], [5.884, 2.443, 5.369], [0.618, 1.845, 11.309], [0.564, 1.267, 5.284], [6.569, 2.557, 11.566], [8.22, 1.629, 8.169], [9.02, 6.052, 9.139], [4.711, 5.058, 9.934], [4.979, 0.571, 7.135], [3.121, 4.092, 7.552], [6.77, 8.403, 12.138], [0.57, 9.32, 9.536], [0.657, 8.14, 11.87], [8.508, 2.124, 5.13], [9.039, 9.521, 11.308], [9.2, 8.319, 5.746], [1.68, 8.331, 8.881], [8.0, 7.351, 5.14], [5.682, 0.633, 9.93], [5.835, 0.018, 8.388], [8.002, 8.256, 11.167], [1.862, 1.843, 8.646], [3.276, 1.653, 5.5], [4.477, 7.864, 8.877], [8.193, 2.267, 9.638], [3.5, 4.919, 8.862], [0.251, 5.474, 11.241], [1.305, 6.73, 11.357], [8.33, 4.408, 11.087], [1.64, 6.944, 9.762], [7.012, 6.582, 7.417], [9.233, 5.669, 10.712], [3.934, 6.487, 6.039], [3.199, 8.808, 9.244], [9.583, 1.3, 7.366], [5.411, 6.386, 5.345], [4.66, 1.943, 6.319], [0.157, 7.94, 5.097], [6.974, 6.236, 5.816], [4.199, 1.635, 11.905], [3.154, 2.067, 9.608], [7.289, 3.398, 10.406], [1.915, 0.639, 7.555], [9.534, 1.0, 5.762], [1.792, 3.168, 7.684], [2.84, 7.321, 5.18], [8.152, 7.243, 8.378], [7.395, 0.229, 7.981], [2.162, 9.77, 5.294], [4.149, 7.168, 7.481], [7.429, 4.682, 5.498], [3.195, 5.057, 6.264], [1.643, 8.293, 5.677], [4.053, 4.189, 11.164], [4.895, 6.697, 9.962], [9.048, 9.944, 5.495], [7.467, 2.858, 7.411], [8.697, 6.879, 11.631], [6.153, 4.323, 9.644], [5.698, 1.182, 11.495], [4.41, 3.12, 7.408], [1.981, 0.748, 5.909], [3.333, 2.723, 11.108], [0.594, 1.837, 9.667], [5.601, 8.944, 8.515], [1.88, 2.761, 11.794], [7.337, 3.072, 5.803], [9.196, 7.953, 7.349], [1.437, 8.235, 7.274], [0.157, 9.468, 11.114], [1.8, 1.195, 17.511], [0.386, 8.604, 19.207], [2.167, 0.497, 22.475], [0.415, 6.896, 22.899], [0.665, 6.316, 15.062], [2.17, 9.744, 20.891], [6.515, 1.465, 15.379], [5.668, 9.751, 20.887], [9.166, 0.499, 22.473], [5.668, 7.224, 21.088], [9.085, 9.989, 18.771], [5.667, 0.501, 22.472], [7.156, 5.792, 18.062], [4.088, 0.402, 18.487], [5.667, 1.974, 21.082], [3.599, 2.146, 17.612], [7.418, 8.338, 21.371], [7.418, 4.456, 22.844], [5.667, 5.751, 22.476], [0.419, 3.084, 21.373], [3.918, 4.455, 22.848], [0.446, 3.316, 19.204], [7.628, 7.41, 16.721], [2.13, 4.796, 18.748], [2.09, 8.754, 17.189], [2.047, 6.25, 17.316], [3.755, 6.865, 15.159], [3.757, 3.335, 19.26], [0.417, 4.454, 22.844], [9.168, 7.219, 21.078], [0.316, 0.561, 19.292], [7.42, 6.898, 22.898], [7.479, 8.542, 19.289], [7.418, 3.088, 21.37], [2.167, 7.217, 21.085], [9.662, 3.699, 17.073], [3.916, 8.336, 21.375], [9.132, 4.723, 18.706], [7.418, 9.706, 22.846], [0.416, 9.703, 22.842], [7.155, 0.12, 17.929], [2.167, 1.967, 21.083], [0.374, 5.892, 19.077], [3.841, 8.475, 19.159], [3.915, 6.897, 22.903], [3.726, 7.386, 17.258], [9.168, 1.97, 21.083], [9.38, 1.015, 17.378], [5.694, 8.122, 17.197], [0.452, 7.406, 17.614], [3.917, 3.087, 21.373], [8.03, 0.444, 15.91], [8.584, 4.027, 14.051], [2.088, 10.044, 18.775], [2.167, 5.747, 22.476], [5.667, 4.502, 20.889], [3.917, 1.647, 22.899], [3.919, 9.705, 22.848], [5.778, 4.485, 18.738], [7.416, 1.648, 22.896], [9.165, 9.747, 20.888], [9.369, 6.221, 17.148], [5.722, 9.532, 18.755], [9.168, 4.496, 20.887], [0.417, 1.645, 22.902], [9.197, 8.737, 17.113], [9.758, 4.96, 15.475], [7.336, 9.133, 15.085], [9.167, 5.75, 22.47], [2.217, 3.684, 17.056], [0.418, 8.333, 21.37], [2.17, 4.496, 20.892], [0.85, 0.28, 11.726], [7.936, 6.213, 15.144], [6.745, 9.422, 13.476], [5.457, 2.76, 15.571], [5.429, 3.105, 17.324], [4.169, 5.762, 18.418], [5.874, 5.9, 13.1], [9.196, 1.12, 14.541], [3.71, 2.303, 15.514], [6.179, 0.328, 12.747], [4.625, 5.488, 14.22], [9.666, 2.58, 13.768], [5.799, 4.332, 14.962], [7.138, 5.101, 13.978], [0.555, 3.378, 14.711], [2.208, 6.275, 14.253], [3.029, 4.66, 14.313], [2.27, 3.397, 15.255], [0.229, 1.927, 18.056], [7.515, 3.492, 19.28]]}, "structure_after_r2SCAN": {"cell_angstrom": [10.5, 10.5, 28.0], "elements": "O O O O Si O O Si O Si O Si O O O O O Si Si O O Si Si Si O Si O O O Si O O O Si Si O O O Si O Si O O Si O Si O O Si O O O O O Si O O O O O O Si O Si Si O O O Si O O Si O O Hf O O O O O Hf O Hf Hf O O O Hf Hf O Hf Hf O O Hf Hf O O O O O O O O O Hf O O Hf Hf O O O O O O O Hf O O O Hf Hf Hf O Hf Hf O O O Hf O O O Hf O O O Hf O Hf O Hf O O O Al Al O O O O O O Al Al O Al O Al O Al Al O", "tags": "11101010110011101010101001111111010100000111000000000001100111001111000111221212221211212222211111112212122121221211212111211122221221122111212211111111111111111111", "positions_angstrom": [[2.307, 6.38, 12.485], [7.669, 8.186, 9.558], [9.701, 2.268, 11.925], [5.884, 2.443, 5.369], [0.539, 1.77, 11.273], [0.564, 1.267, 5.284], [6.54, 2.516, 11.595], [8.22, 1.629, 8.169], [8.998, 6.039, 9.125], [4.641, 5.058, 9.982], [4.979, 0.571, 7.135], [3.121, 4.092, 7.552], [6.642, 8.291, 11.997], [0.506, 9.269, 9.533], [0.627, 8.079, 11.847], [8.508, 2.124, 5.13], [8.994, 9.482, 11.342], [9.2, 8.319, 5.746], [1.641, 8.309, 8.878], [8.0, 7.351, 5.14], [5.622, 0.691, 9.89], [5.835, 0.018, 8.388], [7.959, 8.232, 11.141], [1.862, 1.843, 8.646], [3.276, 1.653, 5.5], [4.446, 7.861, 8.886], [8.146, 2.256, 9.639], [3.462, 4.905, 8.879], [0.194, 5.419, 11.208], [1.252, 6.671, 11.304], [8.24, 4.412, 11.062], [1.584, 6.896, 9.718], [7.012, 6.582, 7.417], [9.177, 5.646, 10.691], [3.934, 6.487, 6.039], [3.152, 8.778, 9.271], [9.583, 1.3, 7.366], [5.411, 6.386, 5.345], [4.66, 1.943, 6.319], [0.157, 7.94, 5.097], [6.974, 6.236, 5.816], [4.144, 1.68, 11.927], [3.125, 2.085, 9.632], [7.225, 3.363, 10.408], [1.915, 0.639, 7.555], [9.534, 1.0, 5.762], [1.792, 3.168, 7.684], [2.84, 7.321, 5.18], [8.152, 7.243, 8.378], [7.395, 0.229, 7.981], [2.162, 9.77, 5.294], [4.149, 7.168, 7.481], [7.429, 4.682, 5.498], [3.195, 5.057, 6.264], [1.643, 8.293, 5.677], [3.905, 4.219, 11.213], [4.848, 6.69, 9.97], [9.048, 9.944, 5.495], [7.467, 2.858, 7.411], [8.668, 6.865, 11.61], [6.044, 4.259, 9.688], [5.614, 1.179, 11.461], [4.41, 3.12, 7.408], [1.981, 0.748, 5.909], [3.231, 2.728, 11.135], [0.578, 1.789, 9.638], [5.566, 8.956, 8.558], [1.771, 2.702, 11.811], [7.337, 3.072, 5.803], [9.196, 7.953, 7.349], [1.437, 8.235, 7.274], [0.104, 9.412, 11.114], [1.459, 0.868, 17.251], [0.034, 8.293, 18.907], [1.78, 0.192, 22.179], [0.028, 6.591, 22.603], [0.264, 6.231, 14.921], [1.783, 9.439, 20.594], [6.098, 1.253, 15.215], [5.281, 9.446, 20.591], [8.779, 0.193, 22.177], [5.28, 6.919, 20.792], [8.741, 9.711, 18.502], [5.28, 0.196, 22.175], [6.746, 5.532, 17.817], [3.754, 0.129, 18.168], [5.28, 1.669, 20.785], [3.236, 1.867, 17.285], [7.031, 8.033, 21.075], [7.031, 4.15, 22.548], [5.28, 5.445, 22.18], [0.032, 2.778, 21.077], [3.531, 4.15, 22.551], [0.06, 3.015, 18.899], [7.245, 7.248, 16.496], [1.735, 4.498, 18.463], [1.762, 8.459, 16.9], [1.703, 5.949, 17.04], [3.444, 6.646, 14.96], [3.374, 3.008, 18.962], [0.03, 4.148, 22.548], [8.781, 6.914, 20.782], [-0.009, 0.231, 19.074], [7.033, 6.593, 22.602], [7.118, 8.241, 18.971], [7.031, 2.783, 21.074], [1.78, 6.911, 20.788], [9.098, 3.557, 16.745], [3.529, 8.031, 21.078], [8.669, 4.5, 18.406], [7.031, 9.4, 22.55], [0.029, 9.398, 22.545], [6.803, -0.109, 17.724], [1.78, 1.661, 20.787], [-0.016, 5.584, 18.741], [3.458, 8.217, 18.899], [3.528, 6.591, 22.607], [3.374, 7.098, 17.019], [8.781, 1.664, 20.787], [9.022, 0.821, 17.19], [5.304, 7.89, 16.949], [0.1, 7.119, 17.281], [3.53, 2.782, 21.076], [7.658, 0.292, 15.729], [8.171, 3.858, 13.802], [1.762, 9.72, 18.489], [1.78, 5.442, 22.18], [5.28, 4.197, 20.593], [3.53, 1.341, 22.603], [3.532, 9.4, 22.552], [5.382, 4.212, 18.446], [7.029, 1.343, 22.6], [8.778, 9.442, 20.592], [8.93, 6.053, 16.909], [5.352, 9.285, 18.477], [8.781, 4.191, 20.59], [0.03, 1.34, 22.606], [8.86, 8.544, 16.82], [9.31, 4.815, 15.222], [6.962, 8.944, 14.951], [8.78, 5.444, 22.174], [1.806, 3.371, 16.787], [0.031, 8.028, 21.074], [1.782, 4.19, 20.595], [0.817, 0.221, 11.715], [7.483, 6.012, 14.922], [6.433, 9.25, 13.344], [5.012, 2.55, 15.196], [4.98, 2.965, 16.94], [3.775, 5.494, 18.222], [5.541, 5.834, 12.812], [8.794, 0.968, 14.333], [3.277, 2.046, 15.18], [6.017, 0.204, 12.636], [4.183, 5.325, 13.772], [9.275, 2.426, 13.571], [5.324, 4.074, 14.475], [6.719, 4.928, 13.709], [0.137, 3.242, 14.495], [1.85, 6.126, 14.187], [2.596, 4.489, 14.13], [1.856, 3.173, 14.984], [-0.064, 1.567, 17.881], [7.101, 3.205, 18.99]]}, "run_times": ["melt and quench of 2 cells with the learned potential PET-MAD, 64 runs (164 atoms): 2,243 to 5,578 s each on 4 vCPUs (AMD EPYC, Intel Xeon).", "r²SCAN relaxation, 128 runs (164 atoms): 92 to 671 s each on 16 vCPUs (AMD EPYC, Intel Xeon).", "HSE06 single point, 4 runs (164 atoms): 344 to 856 s each on 16 vCPUs (AMD EPYC, Intel Xeon)."]}